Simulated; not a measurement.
{"formula": "C10H15AuClOP", "space_group": "P-1", "property": "Bader charges", "method": {"name": "r²SCAN+rVV10, with Bader's analysis of the density", "program": "our DFT code", "known_error": "In our tests on over 100 crystals, our DFT code's and VASP's mean charges of an element differed by 0.01 e in the median, and by about 0.3 e at most, in perchlorates, where our DFT code's match a calculation with all the electrons."}, "notes": ["Sites are numbered by element in the order of the structure's list, and are given only where an element's atoms differ by 0.05 e or more.", "A Bader charge is not an oxidation state: in a salt it's usually smaller, and in an alloy it also counts how the atoms share the space.", "Our own script averages the atoms' charges, and gives any maximum of the density on a bond between two like atoms of a non-metal or metalloid to those atoms.", "The values leave out spin–orbit coupling.", "The remaining notes are on the crystal's structure and ground state.", "In a crystal of molecules, the gap in r²SCAN+rVV10 was typically 35 to 45% narrower than by G₀W₀ in our tests."], "structure": {"cell": {"a": 6.242, "b": 9.772, "c": 9.784, "alpha": 94.86, "beta": 91.6, "gamma": 105.41}, "sites": [["Au", "2i", 0.2142, 0.0369, 0.1288], ["H", "2i", 0.0422, 0.7677, 0.253], ["H", "2i", 0.0004, 0.4827, 0.2996], ["H", "2i", 0.0451, 0.3938, 0.049], ["H", "2i", 0.119, 0.7483, 0.4993], ["H", "2i", 0.206, 0.8195, 0.842], ["H", "2i", 0.2104, 0.4885, 0.4277], ["H", "2i", 0.2649, 0.6067, 0.2979], ["H", "2i", 0.2864, 0.3399, 0.0067], ["H", "2i", 0.2888, 0.1573, 0.8205], ["H", "2i", 0.3063, 0.5221, 0.0555], ["H", "2i", 0.3975, 0.4728, 0.7652], ["H", "2i", 0.4168, 0.6552, 0.8092], ["H", "2i", 0.4436, 0.5926, 0.6368], ["H", "2i", 0.4787, 0.1331, 0.4036], ["H", "2i", 0.4487, 0.8883, 0.3499], ["C", "2i", 0.0278, 0.2213, 0.5334], ["C", "2i", 0.0704, 0.2096, 0.6714], ["C", "2i", 0.1743, 0.1932, 0.4363], ["C", "2i", 0.1788, 0.4983, 0.319], ["C", "2i", 0.2224, 0.4127, 0.0749], ["C", "2i", 0.2572, 0.1688, 0.7131], ["C", "2i", 0.2674, 0.3941, 0.226], ["C", "2i", 0.364, 0.1545, 0.4788], ["C", "2i", 0.4048, 0.1424, 0.6169], ["C", "2i", 0.4829, 0.5814, 0.7441], ["P", "2i", 0.1219, 0.2092, 0.2572], ["O", "2i", 0.1378, 0.7994, 0.7473], ["Cl", "2i", 0.3175, 0.8342, 0.0383]], "relaxed_in": "r²SCAN+rVV10", "starting_structure": "a measured one from the Crystallography Open Database"}, "values": {"mean_charges_e": {"Au": 0.04, "H": 0.08, "C": -0.14, "P": 2.24, "O": -1.42, "Cl": -0.58}, "charges_of_unlike_sites_e": {"H1": 0.07, "H2": 0.03, "H3": 0.03, "H4": 0.07, "H5": 0.63, "H6": 0.01, "H7": 0.03, "H8": 0.01, "H9": 0.07, "H10": 0.03, "H11": 0.03, "H12": 0.03, "H13": 0.01, "H14": 0.07, "H15": 0.06, "C1": -0.03, "C2": -0.04, "C3": -0.69, "C4": -0.03, "C5": -0.04, "C6": -0.04, "C7": -0.47, "C8": -0.04, "C9": -0.03, "C10": -0.04}, "mean_basin_volumes_Å3": {"Au": 29.5, "H": 6.4, "C": 10.6, "P": 8.3, "O": 17.1, "Cl": 29.3}}, "ground_state": {"method": "r²SCAN+rVV10", "program": "our DFT code", "energy_above_hull_meV_per_atom": 91, "magnetic_order": "none"}, "notes_on_the_results": {"notes": ["The remaining notes are on the crystal's structure and ground state.", "Its volume ends 6% smaller than in the measured structure from which it began. The calculation leaves out thermal and zero-point expansion."]}, "run_times": {"this_property": ["Our DFT code, r²SCAN+rVV10 single point with Bader charges (58 atoms, 72 k-points): 23 s on 16 vCPUs (AMD EPYC)."]}}